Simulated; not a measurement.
{"formula": "ScMo2O6", "space_group": "P2_1", "property": "effective masses", "method": {"name": "r²SCAN+U without spin–orbit coupling or phonons, as the bare bands' conductivity masses, averaged over each edge's carriers at 300 K", "program": "The DFT code and BoltzTraP2 26.3.1", "known_error": "We have no test on magnets, whose masses depend strongly on the functional and the U."}, "notes": ["A carrier's mass is the harmonic mean over directions.", "The distance to the next band is the least at one k-point, among the states within 0.1 eV of the edge.", "The moments are held in their order, which a real crystal may have lost at 300 K. Another order, even of nearly the same energy, can halve or double a heavy mass.", "Values are capped at 50 mₑ. A heavier mass is only rough, and the interpolation's noise can make it far too light.", "These masses can depend strongly on the U, and with the same U two codes differed by a quarter in one of our tests. Real carriers in such a crystal may hop as small polarons, which are left out.", "The remaining notes are on the crystal's structure and ground state.", "The gap in r²SCAN+U may be too narrow, but a U on Mo or W can also open a gap in a crystal that is really a metal.", "r²SCAN+U can choose the wrong magnetic order, or give one to a crystal that really has none.", "With a U, an order of the d orbitals can distort a crystal far more than it really does."], "caution": "The crystal's structure or ground state is in some doubt; see the notes after the results.", "structure": {"cell": {"a": 5.673, "b": 4.685, "c": 7.884, "beta": 92.06}, "sites": [["Sc", "2a", 0.2471, 0, 0.4994], ["Mo", "2a", 0.0832, 0.512, 0.8347], ["Mo", "2a", 0.425, 0.5086, 0.1751], ["O", "2a", 0.0547, 0.6817, 0.6106], ["O", "2a", 0.1237, 0.3132, 0.0638], ["O", "2a", 0.2161, 0.7904, 0.2497], ["O", "2a", 0.2885, 0.201, 0.7392], ["O", "2a", 0.3945, 0.7162, 0.9367], ["O", "2a", 0.4472, 0.3162, 0.3897]], "relaxed_in": "r²SCAN+U (U = 2.7 eV on Mo)", "starting_structure": "a calculated one from the Open Quantum Materials Database"}, "values": {"electron_mass_mₑ": 2.4, "electron_masses_by_direction_mₑ": {"along b": 1.5, "at 5° from a": 1.9, "at 5° from the normal to the ab plane": 13}, "electron_density_of_states_mass_mₑ": 4.8, "effective_density_of_conduction_states_at_300_K_per_cm3": 2.6e+20, "distance_to_the_next_conduction_band_of_its_spin_eV": 0.0, "hole_mass_mₑ": 1.6, "hole_masses_by_direction_mₑ": {"along a": 0.62, "along b": 3.8, "normal to the ab plane": "over 50"}, "hole_density_of_states_mass_mₑ": 2.6, "effective_density_of_valence_states_at_300_K_per_cm3": 1.1e+20, "distance_to_the_next_valence_band_of_its_spin_eV": 0.1}, "ground_state": {"method": "r²SCAN+U", "program": "dft", "energy_above_hull_meV_per_atom": 33, "magnetic_order": "antiferromagnetic"}, "notes_on_the_results": {"notes": ["Holes: 0.62 mₑ along a, 3.83 along b and 3600 normal to the ab plane, with a harmonic mean of 1.60. Their density-of-states mass, with all bands and valleys, is 2.63 mₑ. At the edge's own wavevector, the next band of its spin lies 0.13 eV lower. Among the states within 0.1 eV of the edge, that vertical distance falls to about 0.10 eV.", "The magnetic cell is twice as large as the crystal's primitive cell. That folds the bands, so the next band can be the same one, brought from another wavevector.", "The remaining notes are on the crystal's structure and ground state.", "The crystal's relaxation began in space group P2_1/c with 18 atoms in the primitive cell, and didn't keep that symmetry.", "A U works against bonds between atoms of Mo or W, and favours moments in their place: in our tests with r²SCAN, it removed the pairs of MoO₂'s measured structure, and took the real La₂Mo₂O₇ from 9 to 67 meV per atom above the hull. Here such atoms have moments and lie near enough to bond, so those moments, the structure and any gap may be false, and the crystal may seem more stable than it is."]}, "run_times": {"this_property": ["r²SCAN+U single point with band energies, 6 runs (36 atoms, 100 k-points, spin-polarised): from 69 s (bands at 39 k-points) to 5.4 min (bands at 320 k-points) on 16 vCPUs (AMD EPYC), summing to 22 min.", "BoltzTraP2, band interpolation and Boltzmann transport (36 atoms, 10 bands, 694 irreducible k-points): 27 s on 4 vCPUs (AMD EPYC).", "Together these used 6.0 vCPU-hours."]}}